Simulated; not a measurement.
{"formula": "SmVO4", "space_group": "I4_1/amd", "property": "electric field gradients and quadrupole couplings", "method": {"name": "r²SCAN", "program": "our DFT code", "known_error": "In our tests on 74 crystals, 83 quadrupole couplings of various elements lay typically 10% from the measured ones, and within 25% four times in five, though small ones can be far off."}, "notes": ["The gradients are for atoms at rest. Vzz is the tensor's principal value of largest size. A coupling is the size of eQVzz/h, for the isotope's tabulated quadrupole moment Q (Stone, IAEA, INDC(NDS)-0833, 2021).", "Any hyperfine field from the 4f moments of Sm is left out.", "The remaining notes are on the crystal's structure and ground state.", "Sm is calculated as trivalent, with its 4f electrons held in the core, so their moment and levels are left out. Its PAW file is pslibrary's, regenerated with an added f projector that was set by agreement with VASP.", "Sm's empty 4f level may really lie below the conduction band, and narrow the gap.", "The gap in r²SCAN is usually too narrow, unless a real 4f level lies inside it."], "structure": {"origin_choice": 2, "cell": {"a": 7.271, "c": 6.369}, "sites": [["Sm", "4a", 0, 0.75, 0.125], ["V", "4b", 0, 0.25, 0.375], ["O", "16h", 0, 0.069, 0.204]], "relaxed_in": "r²SCAN", "starting_structure": "a measured one from the Crystallography Open Database"}, "values": {"sites": {"Sm": {"Vzz_1e21_V_per_m2": null}, "V": {"Vzz_1e21_V_per_m2": -4.19, "asymmetry": 0.0, "Vzz_axis": "along c", "isotope": "51V", "quadrupole_coupling_size_MHz": 5.27, "highest_NQR_line_MHz": 1.13}, "O": {"Vzz_1e21_V_per_m2": 1.95, "asymmetry": 0.62, "isotope": "17O", "quadrupole_coupling_size_MHz": 1.21, "highest_NQR_line_MHz": 0.34}}}, "ground_state": {"method": "r²SCAN", "program": "our DFT code", "energy_above_hull_meV_per_atom": 0, "magnetic_order_without_4f_moments": "none"}, "notes_on_the_results": {"notes": ["In 10²¹ V/m², Vzz comes out as +4.23 (asymmetry 0.00) at Sm. That isn't given as a value, since the 4f electrons are frozen as a round shell, which leaves out their own gradient.", "By Löwdin's projections, V's d orbitals hold 3.27 electrons, and dxy + dx²−y² − (dxz + dyz)/2 − dz² is −0.02, with z along the axis of Vzz. These counts move charge from anions to cations, so they compare only between sites with like neighbours, and to about 0.03 electron. A positive imbalance makes Vzz more positive, but uneven p orbitals, which aren't counted, often outweigh it."]}, "run_times": {"this_property": ["Our DFT code, r²SCAN single point with electric field gradients (12 atoms, 6×6×6 k-mesh): 7 s on 4 vCPUs (AMD EPYC).", "Our DFT code, r²SCAN single point (12 atoms, 6×6×6 k-mesh): 10 s on 4 vCPUs (AMD EPYC).", "Together these used 68 vCPU-seconds."]}}